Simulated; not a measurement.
{"property": "migration barrier of a dopant or an impurity", "host": "ZrO2", "host_structure": "monoclinic", "guest": "Co", "defect": "interstitial Co", "charge": 3, "unpaired_electrons": 2, "choice_of_charge": "A rough first look in r²SCAN tried the charges +3, +2, +1 and 0. This one was taken as the lowest of those over part of the gap. It needn't be the stable one at a given Fermi level.", "definition": "The highest point of the lowest path that was found on which the guest can travel without end in at least one direction, counted from the defect's lowest form (a form is a relaxed local minimum), at a fixed charge and spin. As for diffusion in equilibrium, the path needn't pass through that form, though a guest that starts there has to get out of it first. The guest may take a host atom's site while that atom stays beside it (within 3.3 Å for the lowest form, unless the path has a lower one, and about 4.7 Å on the way, or 0.3 Å more in the larger cell). It leaves out the energy to form the defect, and any trapping at others.", "method": "Plane-wave PAW DFT in our DFT code, on the host's r²SCAN lattice, with the supercell fixed and all atoms free. Forms were relaxed from many starts and joined by climbing-image elastic bands, in r²SCAN at 420 eV, in 96 sites with one mean-value k-point. The search then went on from its low forms and hops in 240 sites with the Γ point. In all it took 231 relaxations and 155 bands in r²SCAN. r²SCAN's barrier is from single points on the deciding structures, at 520 eV with one mean-value k-point. HSE06's adds to each of those the change from r²SCAN to HSE06 in the 96-site cell, where both relaxed the forms and the bands. HSE06 had no search of its own. The number of unpaired electrons was held, and a path on which it changes could be lower. A charged cell has a uniform background, and no correction, which would nearly cancel in a barrier. There is no zero-point, thermal, spin–orbit or added dispersion term.", "known_errors": "Against measured barriers of interstitials, r²SCAN missed 13 in covalent semiconductors, mostly silicon, by 0.11 eV on average (at worst 0.75 too low); 5 of H, Li and He in TiO₂, SnO₂ and In₂O₃ by 0.42 eV on average (at worst 1.15 too low); and 10 loosely measured ones, most in nitrides, by 0.43 eV on average (at worst 1.15 too low). HSE06 did about as well. None was of a halogen or in HfO₂, ZrO₂ or Al₂O₃, and a measured barrier can include trapping or be along a harder direction. The search can miss a lower form or path. A second one, with other random starts and twice the effort, moved 3 of 97 barriers by over 0.1 eV. VASP, on the same structures, came within 0.02 eV of 18 r²SCAN barriers of closed-shell defects in hosts with a gap, on average, and 0.11 at worst.", "doubts": ["Some of these results are doubtful; see the notes after them."], "migration_barrier_eV": {"r2SCAN": 3.1, "HSE06": 2.8}, "r2SCAN_barrier_is_for_travel": "within the (1 0 0) plane", "directions": {"about": "These are r²SCAN's as relaxed, and those by extent count from form A. Directions and planes are in the conventional cell, and stand for their equivalents, which together may span more dimensions than one path does. All but the lowest had a lighter search, and so are upper bounds.", "r2SCAN_barriers_by_extent_of_travel_eV": {"within the (1 0 0) plane": 3.1, "in all three dimensions": 3.21}}, "path": {"about": "Structures and energies here are r²SCAN's as relaxed, before the final single points, and energies count from form A. A letter stands for all of a form's copies by symmetry, and a hop may be taken either way. Up to five of the lowest forms are listed, with those on the path. Other atoms than those named may lie well off their sites.", "forms": {"A": {"r2SCAN_energy_eV": 0.0, "is": "Co between the sites. Nearest to the guest are 4 O at 1.82 to 1.84 Å."}, "B": {"r2SCAN_energy_eV": 1.06, "is": "Co between the sites. Nearest to the guest are 5 O at 1.80 to 2.20 Å."}, "C": {"r2SCAN_energy_eV": 1.42, "is": "Co between the sites. Nearest to the guest are 5 O at 1.86 to 1.96 Å."}, "D": {"r2SCAN_energy_eV": 1.64, "is": "Co between the sites, with a displaced Zr atom 2.8 Å from it. Nearest to the guest are 4 O at 1.74 to 1.99 Å."}, "E": {"r2SCAN_energy_eV": 2.39, "is": "Co between the sites, with a displaced Zr atom 2.5 Å from it. Nearest to the guest are 4 O at 1.74 to 1.95 Å."}, "F": {"r2SCAN_energy_eV": 2.87, "is": "Co between the sites. Nearest to the guest are 5 O at 1.81 to 2.03 Å."}}, "hops": [{"hop": 1, "between": ["A", "B"], "largest_moves": "Co by 1.2 Å", "r2SCAN_energies_along_it_eV": [0.0, 0.17, 0.77, 1.11, 1.06]}, {"hop": 2, "between": ["B", "F"], "largest_moves": "Zr by 1.4 Å", "r2SCAN_energies_along_it_eV": [1.06, 1.12, 1.22, 1.84, 2.57, 3.02, 2.87]}, {"hop": 3, "between": ["F", "E"], "largest_moves": "Co by 1.5 Å", "r2SCAN_energies_along_it_eV": [2.87, 3.1, 2.95, 2.6, 2.39], "is_the_highest": true, "its_moments_or_occupations_change_on_the_way": true}, {"hop": 4, "between": ["D", "E"], "largest_moves": "Co by 1.8 Å", "r2SCAN_energies_along_it_eV": [1.64, 1.75, 2.25, 2.68, 2.39]}, {"hop": 5, "between": ["B", "D"], "largest_moves": "Co by 1.7 Å and Zr by 1.5 Å", "r2SCAN_energies_along_it_eV": [1.06, 1.53, 2.08, 2.38, 2.54, 2.02, 1.64]}], "a_sequence_of_hops_that_repeats": [1, 2, 3, 4, 5, 1], "at_the_highest_saddle": "Nearest to the guest are 4 O at 1.79 to 2.00 Å."}, "other_spins_with_energies_over_this_lowest_form": [{"unpaired_electrons": 4, "lowest_form_eV": {"r2SCAN": 0.82, "HSE06": 0.69}, "top_of_its_path_eV": {"r2SCAN": 2.93, "HSE06": 2.81}}], "r2SCAN_as_relaxed_by_sites_in_the_supercell_eV": {"96": 3.24, "240": 3.1, "96, for the larger cell's form and saddle": 3.24}, "structures": {"about": "The cells are the host's r²SCAN ones. The atoms are those within 4.5 Å of the guest, in Å from it, as r²SCAN relaxed them. The saddle needn't lie beside the lowest form.", "space_group": "P2_1/c (14)", "conventional_cell_ang": [[5.154, 0.0, 0.0], [0.0, 5.226, 0.0], [-0.872, 0.0, 5.259]], "supercell_ang": [[-3.41, 10.451, -10.518], [3.41, 10.451, 10.518], [14.59, 0.0, 5.259]], "lowest_form": ["Co 0.00 0.00 0.00", "O -0.46 1.58 0.78", "O 0.46 -1.58 -0.78", "O -0.02 0.80 -1.65", "O 0.02 -0.80 1.65", "Zr 1.96 -0.23 -1.69", "Zr -1.97 0.23 1.69", "O 2.31 1.23 -0.14", "O -2.31 -1.23 0.14", "Zr -1.32 2.49 -1.11", "Zr 1.32 -2.49 1.11", "O 2.85 -1.30 0.06", "O -2.85 1.29 -0.06", "Zr 1.30 2.87 1.11", "Zr -1.30 -2.87 -1.11", "O 1.89 1.34 2.49", "O -1.89 -1.34 -2.49", "O 0.46 3.45 -0.80", "O -0.46 -3.45 0.81", "O 0.97 -0.89 -3.42", "O -0.97 0.89 3.42", "O 2.32 -1.35 2.71", "O -2.32 1.35 -2.71", "Zr 3.50 0.21 1.52", "Zr -3.50 -0.21 -1.52", "Zr 0.81 -0.17 3.74", "Zr -0.81 0.17 -3.74", "O 2.82 1.32 -2.78", "O -2.82 -1.33 2.78", "O 3.37 -1.40 -2.59", "O -3.37 1.40 2.59"], "highest_saddle": ["Co 0.00 0.00 0.00", "O 1.34 0.50 -1.07", "O 0.78 0.91 1.40", "O -1.65 0.70 0.75", "O -0.54 -1.34 -1.39", "O -1.10 -1.69 1.01", "O -0.94 1.11 -2.03", "O 1.65 -1.98 0.07", "Zr -0.57 -0.24 2.56", "Zr -2.50 -0.63 -0.69", "Zr 0.74 2.42 -1.56", "Zr 0.40 -0.28 -3.05", "Zr 3.05 -0.67 -0.72", "Zr -0.03 -3.22 -0.25", "O 1.16 -1.41 2.78", "O 1.70 3.13 0.00", "O 2.14 -1.28 -2.65", "O 3.57 0.86 0.66", "Zr 2.38 2.39 1.87", "O -1.28 3.66 0.95", "O 1.49 1.48 -3.43", "Zr -2.69 2.45 1.87", "O -2.09 0.97 3.39", "O -3.51 -2.13 0.04", "Zr 2.43 -2.76 1.93", "O -0.77 3.68 -1.80", "O -2.99 -1.28 -2.63", "O -4.04 0.54 -1.09", "O 0.32 0.59 4.23", "O 0.74 -3.92 1.57", "O -1.65 -1.74 3.63", "Zr -2.75 -2.79 1.96", "O 4.04 -1.68 0.92"]}, "notes_on_the_results": {"doubts": ["If the spin changes on the way, to 4 unpaired electrons, the barrier in r²SCAN could be as low as 2.93 eV. The crossing between the spins wasn't calculated."]}, "warnings_in_any_run_including_those_set_aside": {"cutoff_below_recommended": "The cutoff of 420 eV is below the recommended 500 eV.", "changed_orbitals": "An atom's p, d or f electrons moved to other orbitals or atoms between two SCF runs.", "changed_spin": "The magnetic moment of an atom or the cell changed by 0.2 Bohr magnetons between two SCF runs.", "neb_electronic_states": "The barrier may be based on energies from two different electronic states.", "neb_end_point": "The first end point is at least 0.048 eV higher than another geometry on the same side of the energy maximum, so the barrier from this end point is underestimated.", "barrier_in_doubt": "The path is highest at an end point, so it has no barrier, to the accuracy of force_tolerance."}, "run_times": ["a first look at one charge, with several r²SCAN relaxations side by side, in our DFT code (97 atoms): 953 s on 16 vCPUs (AMD EPYC).", "a stretch of the search, which is many r²SCAN relaxations and elastic bands, in our DFT code, 15 runs (97 to 241 atoms): 937 to 6,761 s each on 16 vCPUs (AMD EPYC).", "r²SCAN single point, in our DFT code, 9 runs (97 atoms): 13 to 35 s each on 16 vCPUs (AMD EPYC).", "r²SCAN single point, at the higher cutoff and on the finer mesh, in our DFT code, 10 runs (241 atoms): 154 to 284 s each on 16 vCPUs (AMD EPYC).", "relaxations in r²SCAN and then in HSE06, in our DFT code, 2 runs (97 atoms): 298 to 352 s each on 16 vCPUs (AMD EPYC).", "elastic bands in r²SCAN and then in HSE06, with their ends' relaxations, in our DFT code, 8 runs (97 atoms): 1,572 to 2,755 s each on 16 vCPUs (AMD EPYC).", "elastic bands in r²SCAN and then in HSE06, with their ends' relaxations, in our DFT code, 2 runs (97 atoms): 1,400 to 1,499 s each on 32 vCPUs (AMD EPYC).", "HSE06 single point, in our DFT code, 2 runs (97 atoms): 178 to 216 s each on 16 vCPUs (AMD EPYC)."]}